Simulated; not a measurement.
{"formula": "MnWO4", "space_group": "P2/c", "property": "the elastic constants, and the bulk, shear and Young's moduli", "method": {"name": "small strains, starting from the crystal as relaxed in LAK", "program": "VASP 6.6.1", "run_in": "LAK", "as_run": ["VASP strained the relaxed crystal, in LAK."], "in_general": "The cell is strained slightly along each independent direction, its atoms are relaxed, and the elastic constants are read from the stresses, in the ground state's own method and magnetic order. The moduli are Hill's means for a dense polycrystal at 0 K. They say how a perfect crystal gives at first, and nothing of when it yields or breaks. Our DFT code, VASP or ABINIT gives the forces and stresses, and our own scripts fit the constants to them. Outside our DFT code they also relax the atoms, and they correct VASP's stress for its cutoff."}, "notes": ["VASP strained the relaxed crystal, in LAK."], "values": {"bulk_modulus_in_GPa": 137, "shear_modulus_in_GPa": 51, "Young's_modulus_in_GPa": 136}, "structure": {"cell": {"a": 4.825, "b": 5.817, "c": 5.016, "beta": 90.88}, "sites": [["Mn", "2e", 0, 0.1832, 0.25], ["W", "2f", 0.5, 0.6823, 0.25], ["O", "4g", 0.2484, 0.1262, 0.6034], ["O", "4g", 0.2887, 0.3959, 0.0566]], "relaxed_in": "LAK", "starting_structure": "a measured one from the Crystallography Open Database"}, "notes_on_the_results": {"notes": ["Elastic constants in GPa (atoms relaxed under strains of about 1%, x along a and y in the plane of a and b): C₁₁ = 205, C₁₂ = 92.9, C₁₃ = 107, C₂₂ = 184, C₂₃ = 97.0, C₃₃ = 267, C₄₄ = 59.9, C₅₅ = 73.6, C₆₆ = 29.1, C₁₅ = 6.1, C₂₅ = −6.8, C₃₅ = 13.0, C₄₆ = −16.9.", "A polycrystal, by Hill's mean: bulk modulus 137 GPa, shear modulus 51.0 GPa, Young's modulus 136 GPa, Poisson's ratio 0.33."]}, "run_times": {"this_calculation": ["The learned potential PET-OMat, finite-difference Hessian to precondition DFT's relaxation, 9 runs (24 atoms): 9 to 11 s each on 4 vCPUs (AMD EPYC), summing to 87 s.", "VASP, LAK relaxation in a fixed cell for the elastic constants, 9 runs (24 atoms, 72 k-points, spin-polarised): from 13 min (3 steps) to 43 min (6 steps) on 32 vCPUs, summing to 4.6 h.", "Together these used 146 vCPU-hours."]}}